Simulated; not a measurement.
{"formula": "TeO2", "space_group": "P-1", "property": "infrared spectrum", "method": {"name": "r²SCAN, from the harmonic vibrations at Γ and the Born charges", "program": "dft", "known_error": "In our tests of r²SCAN on 200 measured infrared and Raman lines of 41 crystals, half of the frequencies were within 1.6% and nine in ten within 7%, soft ones worst, but no intensity was compared with a measurement."}, "notes": ["By symmetry, the optical modes are 27Ag, seen in Raman spectra alone; and 24Au, seen in infrared spectra alone.", "Only a few kinds of bond are examined in naming a mode's motion, so it may also stretch others.", "The lines are at their harmonic, transverse frequencies. Stability away from Γ wasn't calculated. Intensities are areas, averaged over directions and for a mole of the formula as it's written. A relative one has the largest as 100, and is null where symmetry forbids the line. Only the main shares of the kinetic energy are given.", "The values leave out spin–orbit coupling.", "The remaining notes are on the crystal's structure and ground state.", "The gap in r²SCAN is typically 20 to 30% too narrow, by our tests."], "caution": "Some of these results are doubtful; see the notes after them.", "structure": {"cell": {"a": 5.794, "b": 7.071, "c": 7.866, "alpha": 73.79, "beta": 93.96, "gamma": 69.18}, "sites": [["Te", "2i", 0.0424, 0.4615, 0.2504], ["Te", "2i", 0.2472, 0.8218, 0.9763], ["Te", "2i", 0.3876, 0.8699, 0.4121], ["O", "2i", -0.0259, 0.8538, 0.1124], ["O", "2i", 0.0949, 0.1718, 0.2648], ["O", "2i", 0.2548, 0.497, 0.0793], ["O", "2i", 0.282, 0.4056, 0.4534], ["O", "2i", 0.3924, 0.9833, 0.6323], ["O", "2i", 0.4647, 0.8177, 0.1709]], "relaxed_in": "r²SCAN", "starting_structure": "a calculated one from the Open Quantum Materials Database"}, "values": {"infrared_active_lines": 24, "strongest_line_cm-1": 239, "its_intensity_km_per_mol": 384, "total_intensity_km_per_mol": 3063, "highest_polar_longitudinal_frequency_cm-1": 756, "lines": [{"frequency_cm-1": 60, "symmetry": "Ag", "relative_intensity": null, "raman_active": true, "kinetic_energy": "Te 73%, O 27%"}, {"frequency_cm-1": 79, "symmetry": "Ag", "relative_intensity": null, "raman_active": true, "kinetic_energy": "Te 72%, O 28%"}, {"frequency_cm-1": 81, "symmetry": "Au", "relative_intensity": 3, "raman_active": false, "kinetic_energy": "Te 84%, O 16%"}, {"frequency_cm-1": 86, "symmetry": "Ag", "relative_intensity": null, "raman_active": true, "kinetic_energy": "Te 82%, O 18%"}, {"frequency_cm-1": 93, "symmetry": "Au", "relative_intensity": 0, "raman_active": false, "kinetic_energy": "Te 88%"}, {"frequency_cm-1": 111, "symmetry": "Ag", "relative_intensity": null, "raman_active": true, "kinetic_energy": "Te 58%, O 42%"}, {"frequency_cm-1": 117, "symmetry": "Au", "relative_intensity": 11, "raman_active": false, "kinetic_energy": "Te 57%, O 43%"}, {"frequency_cm-1": 124, "symmetry": "Au", "relative_intensity": 7, "raman_active": false, "kinetic_energy": "O 53%, Te 47%"}, {"frequency_cm-1": 130, "symmetry": "Ag", "relative_intensity": null, "raman_active": true, "kinetic_energy": "Te 75%, O 25%"}, {"frequency_cm-1": 138, "symmetry": "Au", "relative_intensity": 23, "raman_active": false, "kinetic_energy": "O 50%, Te 50%"}, {"frequency_cm-1": 140, "symmetry": "Ag", "relative_intensity": null, "raman_active": true, "kinetic_energy": "Te 60%, O 40%"}, {"frequency_cm-1": 152, "symmetry": "Au", "relative_intensity": 24, "raman_active": false, "kinetic_energy": "Te 59%, O 41%"}, {"frequency_cm-1": 157, "symmetry": "Ag", "relative_intensity": null, "raman_active": true, "kinetic_energy": "Te 83%, O 17%"}, {"frequency_cm-1": 168, "symmetry": "Au", "relative_intensity": 10, "raman_active": false, "kinetic_energy": "Te 52%, O 48%"}, {"frequency_cm-1": 169, "symmetry": "Ag", "relative_intensity": null, "raman_active": true, "kinetic_energy": "O 51%, Te 49%"}, {"frequency_cm-1": 193, "symmetry": "Ag", "relative_intensity": null, "raman_active": true, "kinetic_energy": "O 77%, Te 23%"}, {"frequency_cm-1": 195, "symmetry": "Au", "relative_intensity": 12, "raman_active": false, "kinetic_energy": "O 64%, Te 36%"}, {"frequency_cm-1": 214, "symmetry": "Ag", "relative_intensity": null, "raman_active": true, "kinetic_energy": "O 64%, Te 36%"}, {"frequency_cm-1": 216, "symmetry": "Ag", "relative_intensity": null, "raman_active": true, "kinetic_energy": "O 64%, Te 36%"}, {"frequency_cm-1": 219, "symmetry": "Au", "relative_intensity": 30, "raman_active": false, "kinetic_energy": "O 84%, Te 16%"}, {"frequency_cm-1": 239, "symmetry": "Au", "relative_intensity": 100, "raman_active": false, "kinetic_energy": "O 86%"}, {"frequency_cm-1": 243, "symmetry": "Ag", "relative_intensity": null, "raman_active": true, "kinetic_energy": "Te 69%, O 31%"}, {"frequency_cm-1": 259, "symmetry": "Ag", "relative_intensity": null, "raman_active": true, "kinetic_energy": "Te 67%, O 33%"}, {"frequency_cm-1": 271, "symmetry": "Au", "relative_intensity": 55, "raman_active": false, "kinetic_energy": "O 81%, Te 19%"}, {"frequency_cm-1": 283, "symmetry": "Ag", "relative_intensity": null, "raman_active": true, "kinetic_energy": "O 79%, Te 21%"}, {"frequency_cm-1": 288, "symmetry": "Au", "relative_intensity": 24, "raman_active": false, "kinetic_energy": "O 80%, Te 20%"}, {"frequency_cm-1": 301, "symmetry": "Au", "relative_intensity": 79, "raman_active": false, "kinetic_energy": "O 86%", "motion": "stretches Te–O"}, {"frequency_cm-1": 313, "symmetry": "Ag", "relative_intensity": null, "raman_active": true, "kinetic_energy": "O 91%"}, {"frequency_cm-1": 339, "symmetry": "Ag", "relative_intensity": null, "raman_active": true, "kinetic_energy": "O 93%"}, {"frequency_cm-1": 344, "symmetry": "Au", "relative_intensity": 30, "raman_active": false, "kinetic_energy": "O 76%, Te 24%"}, {"frequency_cm-1": 365, "symmetry": "Ag", "relative_intensity": null, "raman_active": true, "kinetic_energy": "O 81%, Te 19%"}, {"frequency_cm-1": 376, "symmetry": "Ag", "relative_intensity": null, "raman_active": true, "kinetic_energy": "O 94%", "motion": "stretches Te–O"}, {"frequency_cm-1": 379, "symmetry": "Au", "relative_intensity": 47, "raman_active": false, "kinetic_energy": "O 90%", "motion": "stretches Te–O"}, {"frequency_cm-1": 419, "symmetry": "Au", "relative_intensity": 17, "raman_active": false, "kinetic_energy": "O 98%"}, {"frequency_cm-1": 422, "symmetry": "Ag", "relative_intensity": null, "raman_active": true, "kinetic_energy": "O 92%"}, {"frequency_cm-1": 424, "symmetry": "Au", "relative_intensity": 11, "raman_active": false, "kinetic_energy": "O 92%"}, {"frequency_cm-1": 467, "symmetry": "Au", "relative_intensity": 16, "raman_active": false, "kinetic_energy": "O 93%", "motion": "stretches Te–O"}, {"frequency_cm-1": 494, "symmetry": "Ag", "relative_intensity": null, "raman_active": true, "kinetic_energy": "O 97%", "motion": "stretches Te–O"}, {"frequency_cm-1": 502, "symmetry": "Ag", "relative_intensity": null, "raman_active": true, "kinetic_energy": "O 96%", "motion": "stretches Te–O"}, {"frequency_cm-1": 531, "symmetry": "Ag", "relative_intensity": null, "raman_active": true, "kinetic_energy": "O 87%", "motion": "stretches Te–O"}, {"frequency_cm-1": 552, "symmetry": "Au", "relative_intensity": 85, "raman_active": false, "kinetic_energy": "O 89%", "motion": "stretches Te–O"}, {"frequency_cm-1": 562, "symmetry": "Au", "relative_intensity": 75, "raman_active": false, "kinetic_energy": "O 91%", "motion": "stretches Te–O"}, {"frequency_cm-1": 600, "symmetry": "Au", "relative_intensity": 35, "raman_active": false, "kinetic_energy": "O 91%", "motion": "stretches Te–O"}, {"frequency_cm-1": 607, "symmetry": "Ag", "relative_intensity": null, "raman_active": true, "kinetic_energy": "O 93%", "motion": "stretches Te–O"}, {"frequency_cm-1": 635, "symmetry": "Ag", "relative_intensity": null, "raman_active": true, "kinetic_energy": "O 97%", "motion": "stretches Te–O"}, {"frequency_cm-1": 665, "symmetry": "Au", "relative_intensity": 64, "raman_active": false, "kinetic_energy": "O 93%", "motion": "stretches Te–O"}, {"frequency_cm-1": 674, "symmetry": "Ag", "relative_intensity": null, "raman_active": true, "kinetic_energy": "O 96%", "motion": "stretches Te–O"}, {"frequency_cm-1": 686, "symmetry": "Au", "relative_intensity": 27, "raman_active": false, "kinetic_energy": "O 92%", "motion": "stretches Te–O"}, {"frequency_cm-1": 689, "symmetry": "Ag", "relative_intensity": null, "raman_active": true, "kinetic_energy": "O 94%", "motion": "stretches Te–O"}, {"frequency_cm-1": 723, "symmetry": "Ag", "relative_intensity": null, "raman_active": true, "kinetic_energy": "O 94%", "motion": "stretches Te–O"}, {"frequency_cm-1": 737, "symmetry": "Au", "relative_intensity": 13, "raman_active": false, "kinetic_energy": "O 92%", "motion": "stretches Te–O"}]}, "ground_state": {"method": "r²SCAN", "program": "dft", "energy_above_hull_meV_per_atom": 27, "magnetic_order": "none"}, "notes_on_the_results": {"notes": ["The second strongest line, at 552 cm⁻¹, is 85% as strong as the strongest, so a small error could make them change places.", "The Born charges, as means over directions and each element's atoms, are 4.45 for Te and −2.22 for O. A line's dipole needn't follow from the mean Born charges, since their principal values run from 2.19 to 6.76 for Te and from −4.92 to −0.71 for O.", "The remaining notes are on the crystal's structure and ground state.", "The crystal's relaxation moved far from the starting structure.", "The crystal lies 27 meV per atom above another structure of this formula, a measured one (COD 1520934) in space group P2_12_12_1, whose strongest bonds, judged by their lengths, form a three-dimensional network.", "Another structure of this formula, a measured one (COD 1530871) in space group P4_32_12, whose strongest bonds, judged by their lengths, form a three-dimensional network, lies 26 meV per atom below the crystal."]}, "run_times": {"this_property": ["r²SCAN DFPT Γ-point phonons, permittivity and Born charges with their ground state (18 atoms, 36 k-points, further k-points of its own for the field's response): 33 s on 16 vCPUs (AMD EPYC)."]}}